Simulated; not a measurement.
{"formula": "CaAgPdF6", "space_group": "C2/c", "property": "relaxed structure and formation energy", "method": {"name": "r²SCAN", "program": "dft", "known_error": "On oxides and halides in our tests, it missed measured formation enthalpies by 0.07 eV per atom and volumes by 1% on average. Its competing phases and elements may have used any of our builds. Put on one zero, their energies agreed within 0.13 meV per atom in nine of ten, but about one magnetic run in fifty ended in another state."}, "notes": ["A learned potential took the relaxation's first steps, and DFT finished it. No distortion of lower symmetry was looked for, except any that an order of spins or orbitals brings, so the crystal may be unstable against one.", "The hull is built from a list of measured and predicted phases of these elements, in the same method. Most of those were relaxed by a learned potential and then loosely by DFT, which in a few left the potential's cell as it was.", "In our tests the cohesive energies of 22 transition metals missed by 0.4 eV per atom on average, and a compound carries its elements' errors in proportion.", "A label such as F1 counts that element's sites, in the structure's order.", "Our list of phases has no other structure of this formula, so none was compared.", "Its gap is called direct or indirect in the zone of the magnetic cell, which is twice as large as the crystal's primitive cell and folds its bands.", "r²SCAN can choose the wrong magnetic order, or give one to a crystal that really has none."], "caution": "Some of these results are doubtful; see the notes after them.", "values": {"formation_energy_eV_per_atom": -2.285, "energy_above_hull_meV_per_atom": 83, "cohesive_energy_eV_per_atom": 3.88, "band_gap_eV": 0.47, "gap_is_direct": false, "least_direct_gap_eV": 0.5, "density_g_per_cm3": 4.51, "volume_Å3_per_atom": 15.05, "magnetic_order": "antiferromagnetic", "kind_of_order_is_decided_in_this_method": false, "net_moment_μB_per_formula_unit": 0.0, "dimensions_of_bonding": 3, "is_polar": false, "nearest_neighbours_Å": {"Pd–F": 1.98, "Ca–F": 2.22, "Ag–F": 2.28}, "neighbours": {"Ag": "6 F (2 at 2.28 and 4 at 2.46 Å) [AgF₆ octahedron, angles 84 to 96°]", "Ca": "6 F (2 at 2.22, 2 at 2.30 and 2 at 2.31 Å) [CaF₆ octahedron, angles 72 to 100°]", "Pd": "6 F (2 at 1.98, 2 at 1.99 and 2 at 2.19 Å)", "F1": "1 Pd at 1.98 Å, 1 Ca at 2.31 Å and 1 Ag at 2.46 Å", "F2": "1 Pd at 1.99 Å, 1 Ca at 2.30 Å and 1 Ag at 2.46 Å", "F3": "1 Pd at 2.19 Å, 1 Ca at 2.22 Å and 1 Ag at 2.28 Å"}, "shortest_distances_of_other_pairs_Å": {"Ca–Pd": 3.32, "Ag–Ca": 3.96}, "lowest_mixture_of_other_formulas": [{"formula": "Ag2PdF6", "space_group": "P4_2/mnm", "share_of_atoms": 0.5, "formation_energy_eV_per_atom": -1.435, "structure_is_from": "OQMD"}, {"formula": "CaF2", "space_group": "Fm-3m", "share_of_atoms": 0.333, "formation_energy_eV_per_atom": -4.245, "structure_is_from": "the Materials Project"}, {"formula": "PdF2", "space_group": "Pa-3", "share_of_atoms": 0.167, "formation_energy_eV_per_atom": -1.412, "structure_is_from": "the Materials Project"}], "energy_above_that_mixture_meV_per_atom": 83}, "structure": {"cell": {"a": 5.882, "b": 9.831, "c": 9.373, "beta": 90.02}, "sites": [["Ag", "4a", 0, 0, 0], ["Ca", "4e", 0, 0.3248, 0.25], ["Pd", "4e", 0, 0.6622, 0.25], ["F", "8f", 0.1434, 0.4852, 0.8631], ["F", "8f", 0.1534, 0.1926, 0.8618], ["F", "8f", 0.1824, 0.165, 0.3728]], "relaxed_in": "r²SCAN", "before_relaxation": {"source": "a calculated one from the Alexandria database", "space_group": "P-31c", "cell": {"a": 5.781, "c": 9.694}, "sites": [["Ag", "2b", 0, 0, 0], ["Ca", "2c", "1/3", "2/3", 0.25], ["Pd", "2d", "2/3", "1/3", 0.25], ["F", "12i", 0.0265, 0.3614, 0.6343]]}}, "notes_on_the_results": {"notes": ["The crystal's relaxation began in space group P-31c with 18 atoms in the primitive cell, and didn't keep that symmetry.", "Through its 6 F, Ag shares corners with 6 Ca and 6 Pd. Through its 6 F, Ca shares edges with 3 Pd, and corners with 6 Ag. Through its 6 F, Pd shares edges with 3 Ca, and corners with 6 Ag.", "The formation energy is relative to fcc Ag, fcc Ca, fcc Pd (ferromagnetic in r²SCAN, unlike the real metal; the moments lower that metal by about 10 meV per Pd atom) and F₂ molecules.", "The PdF₂ in the mixture lies 2 meV per atom below its usual form, which is in space group P4_2/mnm (COD 2310524).", "The magnetic order is undecided, since the states that were compared may fill their orbitals differently.", "Against the structure on which the magnetic orders were first compared, the lowest one's relaxation strains the crystal by up to 2.7% and shifts atoms by up to 0.14 Å.", "Without a U, the gap in r²SCAN of a compound with moments on an open d shell can be several times too narrow."]}, "run_times": {"relaxation_and_ground_state": ["The learned potential PET-MAD, first guess at the structure, which DFT may not use (18 atoms): 13 s on 4 vCPUs (AMD EPYC).", "r²SCAN single point, 3 runs (18 atoms): from 13 s (144 k-points, light settings) to 17 s (81 k-points, spin-polarised, light settings) on 4 vCPUs (AMD EPYC), summing to 47 s.", "r²SCAN single point, 16 runs (spin-polarised): from 8 s (18 atoms, 144 k-points, light settings) to 74 s (36 atoms, 192 k-points) on 16 vCPUs (AMD EPYC), summing to 5.8 min.", "r²SCAN relaxation, 5 runs (spin-polarised): from 21 s (18 atoms, 196 k-points, 7 steps) to 1.7 min (36 atoms, 72 k-points, 10 steps) on 16 vCPUs (AMD EPYC), summing to 5.8 min.", "r²SCAN single point with band energies, 3 runs (36 atoms, 192 k-points, spin-polarised): from 62 s (bands at 10 k-points) to 2.3 min (bands at 93 k-points) on 16 vCPUs (AMD EPYC), summing to 4.6 min.", "Together these used 4.4 vCPU-hours."]}}